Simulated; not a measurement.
{"formula": "BaCuTe2Se4", "space_group": "I-42m", "property": "orbital make-up of the electronic states", "method": {"name": "r²SCAN+rVV10, with Löwdin's projections of the states", "program": "our DFT code", "known_error": "In our tests on 61 crystals, our DFT code and VASP agreed within 0.05 eV on a centre and 1 point on a share nine times in ten, but another choice of orbitals often changes a share by 10 to 60% of itself, and typically moves a centre by 0.1 eV, or by 0.3 for an early metal's d and 0.7 for a metal's p."}, "notes": ["Our DFT code projects the states on free atoms' orbitals, made orthogonal by Löwdin's method, and our own script averages over energy, so counts and shares are approximate.", "A shell's centre is the mean energy of the middle 80% of its filled states, over all its element's atoms, and its marks are the means around their 10% and 90% points. Its count includes its share of the bonds, so a formally empty shell has one too.", "Energies are from the Fermi level, and states are counted down to −12 eV, or −17 for Ba 5p, Te 5s, Te 5p and Se 4p. A shell may have gaps between its marks, so its centre is a mean and needn't be a level. Weight in a distant band can pull a mark far out, and the centre too.", "Densities of states are of both spins, and are converged to about 5%, except beside narrow peaks and in dips. Those at the Fermi level are averaged over about 0.1 eV, so beside a steep edge they take in its tail.", "The rest of the states lies in shells that aren't named, such as most elements' outer s, or in no orbital, as between the atoms. Most metals' empty p shells aren't projected on, so their neighbours' counts and shares take in part of that weight.", "The empty d shell of Ba is projected on for the shares, and not for the counts.", "The d shell of Ba is wide enough to take in part of the neighbours' states, so its weight at the Fermi level can be too high.", "These states are calculated without spin–orbit coupling, which would split Ba 5p, Se 4p and Te 5p."], "values": {"filled_shells": {"Ba 5p": {"electrons_per_atom": 6.0, "centre_eV": -13.16, "lower_mark_eV": -14.0, "upper_mark_eV": -12.7}, "Cu 3d": {"electrons_per_atom": 9.7, "centre_eV": -2.09, "lower_mark_eV": -3.4, "upper_mark_eV": -0.8}, "Te 5s": {"electrons_per_atom": 1.9, "centre_eV": -11.32, "lower_mark_eV": -14.3, "upper_mark_eV": -5.6}, "Te 5p": {"electrons_per_atom": 3.8, "centre_eV": -3.36, "lower_mark_eV": null, "upper_mark_eV": -0.6}, "Se 4p": {"electrons_per_atom": 4.7, "centre_eV": -2.99, "lower_mark_eV": -5.8, "upper_mark_eV": -0.8}}, "states_at_the_fermi_level_per_eV_per_atom": 0.41, "mean_states_per_eV_per_atom_in_ranges_from_the_fermi_level": {"−1.5 to 0 eV": 0.81, "−0.3 to 0 eV": 0.47, "0 to 0.3 eV": 0.32, "0 to 1.5 eV": 0.23}, "shares_at_the_fermi_level_percent": {"Se 4p": 48, "Te 5p": 32, "Cu 3d": 10, "Te 5s": 4, "Ba 5d": 2, "the rest": 4}, "states_at_the_fermi_level_per_eV_per_atom_of_its_element": {"Ba 5d": 0.065, "Cu 3d": 0.34, "Te 5s": 0.06, "Te 5p": 0.53, "Se 4p": 0.4}}, "structure": {"cell": {"a": 7.4, "c": 7.96}, "sites": [["Ba", "2a", 0, 0, 0], ["Cu", "2b", 0, 0, 0.5], ["Te", "4d", 0, 0.5, 0.25], ["Se", "8i", 0.1973, 0.1973, 0.3441]], "relaxed_in": "r²SCAN+rVV10", "starting_structure": "a calculated one from the Alexandria database"}, "ground_state": {"method": "r²SCAN+rVV10", "program": "our DFT code", "energy_above_hull_meV_per_atom": 50, "magnetic_order": "none"}, "notes_on_the_results": {"notes": ["Part of Te 5p lies far down, among the s bands, which pull its lower mark down to −7.8 eV, so that isn't given as a value.", "Within 1.5 eV of the Fermi level the density of states, per eV and atom and averaged over about 0.1 eV, is highest (1.30) at −1.10 eV. It stays above half of that from −1.38 to −0.63 eV. Within 1.5 eV of the Fermi level it is lowest (0.11) at +0.55 eV."]}, "run_times": {"this_property": ["Our DFT code, r²SCAN+rVV10 single point with density of states, 2 runs (8 atoms, 7×7×7 k-mesh, 13×13×13 k-mesh for the density of states): 37 s each on 16 vCPUs (AMD EPYC).", "Of these, the runs added for the analysis of the shells (methods run: r²SCAN+rVV10) used 9.9 vCPU-minutes.", "Of these, the runs added for the analysis of the Fermi level (methods run: r²SCAN+rVV10) used 9.9 vCPU-minutes.", "A calculation may also rest on runs that weren't added for it."]}}